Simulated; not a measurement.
{"formula": "CaV4S8", "space_group": "Cm", "property": "electric field gradients and quadrupole couplings", "method": {"name": "r²SCAN", "program": "dft", "known_error": "In our tests on 74 crystals, none a known magnet or with a U, 83 quadrupole couplings lay typically 10% from the measured ones, but small ones can be far off, and in four salts with nearly degenerate d orbitals Fe's Mössbauer splittings were mostly 1.6 to 3 times too large."}, "notes": ["The gradients are for atoms at rest. Vzz is the tensor's principal value of largest size. A coupling is the size of eQVzz/h, for the isotope's tabulated quadrupole moment Q (Stone, IAEA, INDC(NDS)-0833, 2021). A site's number counts its element's sites in the structure's order.", "The gradients are those of the magnetic state, whose order, uneven filling of the orbitals or slight distortion can give a site a gradient or an asymmetry that the structure's symmetry forbids. Where it makes a site's atoms differ, the largest is given. An NQR line leaves out the hyperfine field of that order, which would split it.", "The remaining notes are on the crystal's structure and ground state.", "r²SCAN can choose the wrong magnetic order, or give one to a crystal that really has none."], "caution": "Some of these results are doubtful; see the notes after them.", "structure": {"cell": {"a": 11.685, "b": 6.883, "c": 7.68, "beta": 119.91}, "sites": [["Ca", "2a", 0, 0, 0], ["V", "2a", 0.0012, 0, 0.5185], ["V", "2a", 0.4945, 0, 0.499], ["V", "4b", 0.2207, 0.274, 0.4898], ["S", "2a", 0.2186, 0, 0.7045], ["S", "2a", 0.2533, 0, 0.3138], ["S", "2a", 0.7206, 0, 0.7233], ["S", "2a", 0.7407, 0, 0.2847], ["S", "4b", 0.462, 0.2485, 0.6945], ["S", "4b", 0.4889, 0.252, 0.2846]], "relaxed_in": "r²SCAN", "starting_structure": "a calculated one from the Alexandria database"}, "values": {"sites": {"Ca": {"Vzz_1e21_V_per_m2": -1.86, "asymmetry": 0.27, "isotope": "43Ca", "quadrupole_coupling_size_MHz": 1.83, "highest_NQR_line_MHz": 0.389}, "V1": {"Vzz_1e21_V_per_m2": 6.11, "asymmetry": 0.32, "Vzz_axis": "towards a neighbouring S", "isotope": "51V", "quadrupole_coupling_size_MHz": 7.69, "highest_NQR_line_MHz": 1.63}, "V2": {"Vzz_1e21_V_per_m2": 3.61, "asymmetry": 0.03, "Vzz_axis": "towards a neighbouring S", "isotope": "51V", "quadrupole_coupling_size_MHz": 4.54, "highest_NQR_line_MHz": 0.973}, "V3": {"Vzz_1e21_V_per_m2": 2.62, "asymmetry": 0.15, "Vzz_axis": "at 48° to its shortest bond (to S)", "isotope": "51V", "quadrupole_coupling_size_MHz": 3.29, "highest_NQR_line_MHz": 0.704}, "S1": {"Vzz_1e21_V_per_m2": -3.99, "asymmetry": 0.16, "isotope": "33S", "quadrupole_coupling_size_MHz": 6.7, "highest_NQR_line_MHz": 3.36}, "S2": {"Vzz_1e21_V_per_m2": -3.14, "asymmetry": 0.37, "isotope": "33S", "quadrupole_coupling_size_MHz": 5.27, "highest_NQR_line_MHz": 2.69}, "S3": {"Vzz_1e21_V_per_m2": -2.64, "asymmetry": 0.48, "isotope": "33S", "quadrupole_coupling_size_MHz": 4.44, "highest_NQR_line_MHz": 2.3}, "S4": {"Vzz_1e21_V_per_m2": -4.41, "asymmetry": 0.88, "isotope": "33S", "quadrupole_coupling_size_MHz": 7.39, "highest_NQR_line_MHz": 4.15}, "S5": {"Vzz_1e21_V_per_m2": -2.31, "asymmetry": 0.95, "isotope": "33S", "quadrupole_coupling_size_MHz": 3.87, "highest_NQR_line_MHz": 2.21}, "S6": {"Vzz_1e21_V_per_m2": -2.79, "asymmetry": 0.47, "isotope": "33S", "quadrupole_coupling_size_MHz": 4.68, "highest_NQR_line_MHz": 2.43}}}, "ground_state": {"method": "r²SCAN", "program": "dft", "energy_above_hull_meV_per_atom": 28, "magnetic_order": "ferromagnetic", "kind_of_order_is_decided_in_this_method": false}, "notes_on_the_results": {"notes": ["By Löwdin's projections, V1's d orbitals hold 3.66 electrons, and dxy + dx²−y² − (dxz + dyz)/2 − dz² is +0.34, with z along the axis of Vzz; V2's d orbitals hold 3.68 electrons, and dxy + dx²−y² − (dxz + dyz)/2 − dz² is +0.25, with z along the axis of Vzz; V3's d orbitals hold 3.68 electrons, and dxy + dx²−y² − (dxz + dyz)/2 − dz² is +0.14, with z along the axis of Vzz. These counts move charge from anions to cations, so they compare only between sites with like neighbours, and to about 0.03 electron. A positive imbalance makes Vzz more positive, but uneven p orbitals, which aren't counted, often outweigh it.", "Where the asymmetry is near 1, Vzz's sign and axis say little.", "The remaining notes are on the crystal's structure and ground state.", "The crystal's relaxation began in space group R-3m with 13 atoms in the primitive cell, and didn't keep that symmetry.", "The magnetic order is undecided, since an order that lay near or below parallel spins in rougher runs has no final run on this structure.", "The gap depends on the magnetic order: on the k-points of the final runs in r²SCAN, an order with opposed spins at +12.5 meV per V has a gap of about 0.4 eV, where the given order has none.", "Calculated moments can open a gap as narrow as this crystal's in one that is really a metal, as r²SCAN's do in TaSe₂, though a real gap may also be wider."]}, "run_times": {"this_property": ["r²SCAN single point with electric field gradients, 2 runs (26 atoms, spin-polarised): 1.7 min (98 k-points) and 3.1 min (200 k-points) on 16 vCPUs (AMD EPYC).", "r²SCAN single point (26 atoms, 192 k-points, spin-polarised): 3.7 min on 16 vCPUs (AMD EPYC).", "Together these used 2.3 vCPU-hours."]}}